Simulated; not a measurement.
{"formula": "HfTi7N8", "space_group": "Fm-3m", "property": "phonon spectrum", "method": {"name": "harmonic phonons by finite displacements in r²SCAN", "program": "The DFT code for the forces and phonopy 4.13 for the interpolation, with our own scripts for the force constants and sums", "known_error": "In our tests on crystals that r²SCAN makes metals without moments, the entropy at 298 K was typically 2% from the measured one and at worst 13% too low (13 crystals), the highest optical frequency at Γ, without any longitudinal shift, typically 4% and at worst 14% (14), and the zone's boundary wasn't tested."}, "notes": ["The force constants are from frozen waves at 3 distinct wavevectors, on a superlattice that is at least 12 Å across.", "The electrons are smeared by 0.15 eV, which weakens any anomaly that comes from the Fermi surface.", "The sums over the modes are given whether or not the crystal survives to each temperature, and leave out anharmonicity, thermal expansion and the electrons' part.", "The k-points can move a metal's low modes far: in our tests a denser mesh raised one by half in one metal, and made a large imaginary one real in another.", "An instability that the Fermi surface causes between the calculated wavevectors could be missed, as could a weak one to a uniform strain.", "The Debye temperature is that of a Debye spectrum with the same mean frequency, and can lie far from the usual one, which rests on the sound waves.", "The dispersion's lines are in the reciprocal axes of the conventional cell, and run from Γ up to the wave that doubles the primitive cell. A point with * is interpolated, which is least sure for the lowest branches, and can make a real mode imaginary.", "The values leave out spin–orbit coupling."], "values": {"has_imaginary_modes": false, "highest_frequency_cm-1": 668, "optical_frequencies_at_gamma_cm-1": [150, 150, 150, 160, 160, 187, 187, 187, 227, 239, 239, 239, 262, 262, 262, 272, 272, 272, 288, 288, 288, 497, 497, 497, 509, 509, 509, 509, 509, 509, 516, 516, 516, 529, 529, 529, 567, 567, 567, 586, 586, 586, 609, 609, 668], "frequencies_at_zone_boundary_cm-1": {"X": [128, 128, 136, 137, 141, 179, 179, 188, 194, 198, 198, 230, 239, 245, 249, 258, 260, 260, 262, 262, 278, 278, 281, 281, 484, 486, 486, 492, 492, 504, 504, 505, 508, 509, 509, 516, 516, 523, 533, 544, 546, 546, 562, 576, 576, 604, 619, 647], "L": [130, 130, 155, 170, 170, 194, 194, 209, 209, 210, 210, 219, 234, 248, 248, 256, 259, 269, 272, 285, 285, 289, 296, 296, 506, 508, 508, 510, 510, 514, 515, 515, 515, 520, 520, 528, 528, 531, 535, 535, 544, 544, 582, 582, 613, 613, 614, 629]}, "dispersion_cm-1": {"(ζ, 0, 0)": {"ζ = 0": [0, 0, 0, 150, 150, 150, 160, 160, 187, 187, 187, 227, 239, 239, 239, 262, 262, 262, 272, 272, 272, 288, 288, 288, 497, 497, 497, 509, 509, 509, 509, 509, 509, 516, 516, 516, 529, 529, 529, 567, 567, 567, 586, 586, 586, 609, 609, 668], "ζ = 1/2*": [90, 90, 138, 154, 158, 158, 174, 185, 187, 205, 205, 219, 237, 248, 248, 248, 259, 271, 274, 274, 277, 277, 290, 290, 496, 496, 504, 504, 505, 509, 509, 509, 515, 516, 516, 517, 523, 523, 533, 555, 556, 556, 583, 583, 583, 609, 614, 655], "ζ = 1": [128, 128, 136, 137, 141, 179, 179, 188, 194, 198, 198, 230, 239, 245, 249, 258, 260, 260, 262, 262, 278, 278, 281, 281, 484, 486, 486, 492, 492, 504, 504, 505, 508, 509, 509, 516, 516, 523, 533, 544, 546, 546, 562, 576, 576, 604, 619, 647]}, "(ζ, ζ, 0)": {"ζ = 0": [0, 0, 0, 150, 150, 150, 160, 160, 187, 187, 187, 227, 239, 239, 239, 262, 262, 262, 272, 272, 272, 288, 288, 288, 497, 497, 497, 509, 509, 509, 509, 509, 509, 516, 516, 516, 529, 529, 529, 567, 567, 567, 586, 586, 586, 609, 609, 668], "ζ = 1/2*": [118, 125, 147, 163, 168, 182, 189, 191, 198, 209, 221, 232, 235, 239, 254, 256, 261, 266, 270, 272, 280, 285, 289, 293, 498, 502, 505, 507, 507, 507, 510, 511, 513, 517, 519, 521, 525, 530, 536, 541, 546, 547, 579, 579, 592, 611, 620, 640], "ζ = 1": [128, 128, 136, 137, 141, 179, 179, 188, 194, 198, 198, 230, 239, 245, 249, 258, 260, 260, 262, 262, 278, 278, 281, 281, 484, 486, 486, 492, 492, 504, 504, 505, 508, 509, 509, 516, 516, 523, 533, 544, 546, 546, 562, 576, 576, 604, 619, 647]}, "(ζ, ζ, ζ)": {"ζ = 0": [0, 0, 0, 150, 150, 150, 160, 160, 187, 187, 187, 227, 239, 239, 239, 262, 262, 262, 272, 272, 272, 288, 288, 288, 497, 497, 497, 509, 509, 509, 509, 509, 509, 516, 516, 516, 529, 529, 529, 567, 567, 567, 586, 586, 586, 609, 609, 668], "ζ = 1/4*": [85, 85, 132, 161, 161, 170, 170, 181, 194, 194, 200, 238, 238, 242, 252, 266, 266, 268, 273, 273, 276, 279, 287, 287, 504, 504, 505, 509, 509, 509, 511, 512, 512, 518, 518, 522, 523, 529, 529, 555, 558, 558, 584, 584, 595, 611, 611, 654], "ζ = 1/2": [130, 130, 155, 170, 170, 194, 194, 209, 209, 210, 210, 219, 234, 248, 248, 256, 259, 269, 272, 285, 285, 289, 296, 296, 506, 508, 508, 510, 510, 514, 515, 515, 515, 520, 520, 528, 528, 531, 535, 535, 544, 544, 582, 582, 613, 613, 614, 629]}}, "density_of_states": {"bin_width_cm-1": 40, "percent_of_modes": [0, 0, 1, 7, 10, 9, 18, 6, 0, 0, 0, 0, 24, 13, 6, 5, 1]}, "mean_frequency_cm-1": 380, "mean_frequency_by_element_cm-1": {"Hf": 160, "Ti": 243, "N": 527}, "debye_temperature_of_the_mean_frequency_K": 728, "widest_gap_cm-1": 188, "branch_groups": [{"branches": 24, "range_cm-1": [0, 296], "kinetic_energy_percent": {"Ti": 84, "Hf": 12}}, {"branches": 24, "range_cm-1": [484, 668], "kinetic_energy_percent": {"N": 96}}], "zero_point_energy_meV_per_atom": 70.6, "vibrational_free_energy_meV_per_atom": {"50 K": 71, "100 K": 70, "200 K": 63, "298 K": 50, "600 K": -26, "1000 K": -183}, "vibrational_entropy_J_per_K_mol_atoms": {"50 K": 0.4, "100 K": 2.8, "200 K": 9.8, "298 K": 16.4, "600 K": 31.2, "1000 K": 43.3}, "isochoric_heat_capacity_J_per_K_mol_atoms": {"50 K": 1.4, "100 K": 6.2, "200 K": 14.2, "298 K": 18.6, "600 K": 23.0, "1000 K": 24.2}, "isochoric_specific_heat_at_298_K_J_per_g_K": 0.476, "mean_on_site_force_constant_N_per_m": {"Hf": 328, "Ti": 182, "N": 234}, "rms_displacement_along_one_axis_at_298_K_Å": {"Hf": 0.048, "Ti": 0.06, "N": 0.058}, "rms_displacement_along_one_axis_at_0_K_Å": {"Hf": 0.026, "Ti": 0.04, "N": 0.049}}, "structure": {"cell": {"a": 8.554}, "sites": [["Hf", "4a", 0, 0, 0], ["Ti", "4b", 0.5, 0.5, 0.5], ["Ti", "24d", 0, 0.25, 0.25], ["N", "8c", 0.25, 0.25, 0.25], ["N", "24e", 0.254, 0, 0]], "relaxed_in": "r²SCAN", "starting_structure": "an ordered model of a disordered alloy, made by putting other elements into a structure from the Materials Project or the Crystallography Open Database and relaxing it with the learned potential PET-OMat"}, "ground_state": {"method": "r²SCAN", "program": "dft", "energy_above_hull_meV_per_atom": 19, "magnetic_order": "none"}, "notes_on_the_results": {"notes": ["The zone's boundary is listed only where a wave doubles the cell. The softest mode there has 81% of its kinetic energy on Hf and 16% on Ti, and moves the atoms mostly across the wavevector. Hf moves furthest."]}, "run_times": {"this_property": ["r²SCAN single point (16 atoms, 8×8×8 k-mesh): 17 s on 4 vCPUs (AMD EPYC).", "r²SCAN single point, 17 runs: from 46 s (16 atoms, 8×8×8 k-mesh) to 2.7 min (32 atoms, 256 k-points) on 16 vCPUs (AMD EPYC), summing to 24 min.", "phonopy, phonon spectrum and thermal properties from given force constants (16 atoms): 2 s on 4 vCPUs (AMD EPYC).", "phonopy, phonon density of states from given force constants (16 atoms): 3 s on 4 vCPUs (AMD EPYC).", "phonopy, phonon dispersion from given force constants (16 atoms): 2 s on 4 vCPUs (AMD EPYC).", "Together these used 6.3 vCPU-hours."]}}